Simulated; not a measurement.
{"formula": "PdAuGa3", "space_group": "Immm", "property": "Bader charges", "method": {"name": "r²SCAN, with Bader's analysis of the density", "program": "our DFT code", "known_error": "In our tests on over 100 crystals, our DFT code's and VASP's mean charges of an element differed by 0.01 e in the median, and by about 0.3 e at most, in perchlorates, where our DFT code's match a calculation with all the electrons."}, "notes": ["A Bader charge is not an oxidation state: in a salt it's usually smaller, and in an alloy it also counts how the atoms share the space.", "Our own script averages the atoms' charges, and gives any maximum of the density on a bond between two like atoms of a non-metal or metalloid to those atoms.", "Electrons between the atoms, as in an electride, count as an atom's unless the density has a maximum there.", "The values leave out spin–orbit coupling."], "values": {"mean_charges_e": {"Pd": -0.76, "Au": -0.75, "Ga": 0.5}, "mean_basin_volumes_Å3": {"Pd": 18.5, "Au": 22.3, "Ga": 14.7}}, "structure": {"cell": {"a": 3.938, "b": 7.76, "c": 11.123}, "sites": [["Pd", "4i", 0, 0, 0.2276], ["Au", "4g", 0, 0.192, 0], ["Ga", "4j", 0.5, 0, 0.3791], ["Ga", "8l", 0, 0.2912, 0.3454]], "relaxed_in": "r²SCAN", "starting_structure": "a calculated one from the Alexandria database"}, "ground_state": {"method": "r²SCAN", "program": "our DFT code", "energy_above_hull_meV_per_atom": 67, "magnetic_order": "none"}, "run_times": {"this_property": ["Our DFT code, r²SCAN single point with Bader charges (10 atoms, 540 k-points): 44 s on 4 vCPUs (AMD EPYC)."]}}